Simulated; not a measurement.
{"formula": "YPt2", "space_group": "Fd-3m", "property": "optical response and colour of a metal", "method": {"name": "r²SCAN", "program": "dft", "known_error": "In our tests on 21 metals, its reflectance near 633 nm missed the measured one by 4 percentage points in the median, but by 19 to 28 in copper, TiN and AuAl₂, and in an earlier test by 38 in VN."}, "notes": ["The spectrum is that of independent particles, without local fields or spin–orbit coupling. The free electrons' damping isn't calculated, but taken as 0.1 eV. The transitions between bands are smeared by 0.1 eV, and their lifetimes, which would smooth peaks and dips, are left out.", "A reflectance is a flat surface's at normal incidence, and the colour is that of its mirror reflection in daylight. They and ε are means over polarisations. The film is free-standing and has that mean ε, and the sunlight is AM1.5G. The sphere is far smaller than the wavelength, and a value for a range is a mean over photon energy.", "The lowest plasmon is taken as the first energy at which ε₁ rises through zero with an ε₂ under 2, or under 5 if that zero is sharp. The strongest peak of energy loss can lie far higher. Over 8 eV ε₁ often grazes zero, so the plasmon can be many eV wide, and another zero could have counted. Its energy hasn't been tested against measurement.", "The remaining notes are on the crystal's structure and ground state.", "A real form can lie above another if it is made at high pressure or temperature. DFT can also misrank two forms, as r²SCAN puts rutile above anatase, and hcp Co above bcc."], "values": {"unscreened_plasma_energy_of_free_electrons_eV": 3.73, "lowest_plasmon_eV": 12.03, "interband_onset_eV": null, "reflectance_percent": {"450 nm": 62, "550 nm": 64, "633 nm": 59, "650 nm": 57}, "permittivity_at_633_nm": {"ε1": 13, "ε2": 36}, "interband_ε2": {"0.5 eV": 48, "0.75 eV": 69, "1 eV": 33, "1.25 eV": 31, "1.5 eV": 18, "2 eV": 37, "3 eV": 13, "5 eV": 5.4}, "colour_CIELAB": {"L*": 84, "a*": -4, "b*": 1, "C*": 5}, "sunlight_absorbed_by_an_opaque_piece_percent": 40, "daylight_through_a_10_nm_film_percent": 12, "absorption_of_a_small_sphere_in_water_um2_per_um3": {"400 to 700 nm": 11, "700 to 1350 nm": 5.1}, "mean_interband_ε2_from_800_to_2500_nm": 40}, "structure": {"origin_choice": 2, "cell": {"a": 7.647}, "sites": [["Y", "8a", 0.125, 0.125, 0.125], ["Pt", "16d", 0.5, 0.5, 0.5]], "relaxed_in": "r²SCAN", "starting_structure": "a measured one from the Crystallography Open Database"}, "ground_state": {"method": "r²SCAN", "program": "dft", "energy_above_hull_meV_per_atom": 45, "magnetic_order": "none"}, "notes_on_the_results": {"notes": ["The mean ε₁ first rises through zero at 0.48 eV, but with an ε₂ of 59 that is too damped to count as a plasmon. The lowest zero that is sharp, or has little loss, is the plasmon at 12.03 eV.", "Up to 8 eV, the mean ε₂ of the transitions between bands has local peaks of 75 at 0.7 eV, 37 at 2.1 eV and 6.8 at 7.1 eV. It is already over 1 at 0.3 eV, the lowest energy that is looked at, so no onset is given. A clear window, in which it stays under 1 just above the plasmon, is looked for only where the plasmon lies under 5 eV.", "Between 0.5 and 5 eV, a small sphere of it in water absorbs with its most prominent peak at 1.46 eV, where its cross-section for each volume is 7.8 μm² per μm³ and ε is 1.6 + 19i. By 5 eV that cross-section has risen further, to 82. The sphere's plasmon needs ε₁ near −3.5 and a small ε₂.", "The remaining notes are on the crystal's structure and ground state.", "The crystal lies 45 meV per atom above another structure of this formula, one from our own calculations in space group Cmcm."]}, "run_times": {"this_property": ["r²SCAN single point with independent-particle optics (6 atoms, 8×8×8 k-mesh, 64 empty bands): 5.6 min on 4 vCPUs (AMD EPYC 7R43)."]}}